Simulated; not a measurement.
{"formula": "Rb2Ni3Se4", "space_group": "Fmmm", "property": "spin–orbit splittings at the band edges", "method": {"name": "r²SCAN with spin–orbit coupling", "program": "dft", "known_error": "In our tests on 11 semiconductors with no atom heavier than tellurium, r²SCAN's split-off energies were typically 5% under the measured ones (in Carrier and Wei, arXiv:cond-mat/0403409), while its gaps are usually too narrow, and its spin splittings have had only one test against measurement (Sakano et al., arXiv:1205.3005)."}, "notes": ["The bands, and so the gap, were made self-consistent with spin–orbit coupling, with no atom moved.", "The crystal has an inversion, which with time reversal keeps every level twofold, so no band's spins are split.", "Coordinates of k are in the reciprocal axes of the conventional cell."], "caution": "The crystal's structure or ground state is in some doubt; see the notes after the results.", "values": {"r²SCAN_gap_without_the_coupling_eV": 0.68, "r²SCAN_gap_with_the_coupling_eV": 0.68, "valence_top_at": "near k = (0.67, 0, 0)", "conduction_bottom_at": "near k = (0.44, 0, 1)", "valence_spin_splitting_meV": 0, "valence_spin_splitting_coefficient_α_eV_Å": 0, "conduction_spin_splitting_meV": 0, "conduction_spin_splitting_coefficient_α_eV_Å": 0}, "structure": {"cell": {"a": 6.081, "b": 10.407, "c": 13.645}, "sites": [["Rb", "8i", 0, 0, 0.3452], ["Ni", "4a", 0, 0, 0], ["Ni", "8e", 0.25, 0.25, 0], ["Se", "16m", 0, 0.1672, 0.1122]], "relaxed_in": "r²SCAN+rVV10", "starting_structure": "a calculated one from the Open Quantum Materials Database"}, "ground_state": {"method": "r²SCAN+rVV10", "program": "dft", "energy_above_hull_meV_per_atom": 0, "magnetic_order": "none"}, "notes_on_the_results": {"notes": ["Without the coupling, neither edge is a threefold level that lies clear of the other bands, so no split-off energy is given.", "The remaining notes are on the crystal's structure and ground state.", "At its size, the gap in r²SCAN+rVV10 is typically 20 to 40% too narrow, by our tests, and can be under half the real one."]}, "run_times": {"this_property": ["r²SCAN single point, 2 runs (9 atoms): 9 s (48 k-points) and 29 s (192 k-points) on 4 vCPUs (Intel Xeon).", "r²SCAN single point with band energies (9 atoms, 5×5×5 k-mesh, bands at 122 k-points): 11 s on 16 vCPUs (Intel Xeon).", "r²SCAN single point with band energies, 2 runs (9 atoms, 5×5×5 k-mesh): 24 s (bands at 45 k-points) and 26 s (bands at 43 k-points) on 4 vCPUs (Intel Xeon).", "r²SCAN+SOC single point with band energies (9 atoms, 84 k-points, with a search for the band edges over many further k-points): 27 s on 16 vCPUs (Intel Xeon).", "Together these used 16 vCPU-minutes."]}}